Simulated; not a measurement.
{"material": "amorphous SiO₂/largely crystalline HfO₂ with an oxide layer of 75% Dy and 25% Y", "family": "dipole layers between amorphous silica and largely crystalline hafnia", "design": {"dopant": "Y", "codopant": "Dy", "share": 75}, "added_cations_1e14_per_cm2": {"Dy": 5.44, "Y": 1.81}, "method": "Learned potentials made this structure. NEP89 quenched the two films, and PET-MAD relaxed them, and then, with every mass set to 25 u, melted the middle of the stack at 5000 K, held it at 3200 K for 4.5 ps, cooled it to 1400 K in 9 ps and then to 100 K, and relaxed it. r²SCAN in our DFT code at 500 eV (PAW, Γ point, dipole correction) then relaxed it for up to 12 steps, towards 0.12 eV/Å. Atoms tagged 0 stayed where the potentials put them, and those tagged 2 moved as one body. The undoped stacks' and crystalline oxides' values were calculated beforehand in our DFT code, with the same PAW files. A threshold shift is the vacuum step of a blank, which is the same stack with a layer of HfO₂, less this stack's. The learned potential is poor for open 4f shells, so it melted Y in place of Dy, and only the DFT relaxation tells the two apart. There Dy is trivalent, with its 4f electrons held in the core, so their levels are left out of the gap.", "check_against_measurements": "This method missed its check: for six elements, differences between mean shifts were 0.32 V off, where 0.25 was allowed and predicting no change gives 0.44. That supports a large change's direction, and not its size. The other quantities are unchecked. Measured with Dy alone, in other stacks: about −0.25 V from a 1 nm cap, of which an unknown share reached the interface (Van Elshocht et al., Journal of Vacuum Science and Technology B 27, 209, 2009). Measured with Y alone, in other stacks: −0.14 V for 0.1 nm of its oxide, and −0.22 V for 0.7 nm (Zheng et al., IEEE Transactions on Electron Devices, 2022).", "limits": "There is no silicon channel, gate metal or fixed charge, and the layer was put at the interface by hand. The potentials have no explicit long-range electrostatics. PET-MAD's energies favour large dipoles more than r²SCAN's do, so it probably exaggerates differences between layers. The slab's free faces can set its gap. The melt's height is fixed by an assumed volume for each oxide, which the added thickness mostly repeats.", "note": "This is one small glass. Its step scatters from glass to glass by 0.6 to 1.2 V, depending on the layer, so only the mean of many is a prediction. A state's shares are as our DFT code divides it among the atoms, and another division would give other shares.", "caution": "Some of these results are doubtful; see the notes after them.", "zero_of_the_shifts": "The blank only adds HfO₂ to HfO₂, which should shift nothing, yet its vacuum step lies 0.26 ± 0.05 V from that of the stack with no layer, for an unknown cause. So the zero of these shifts is unsure by about that much, and those from the blank were mostly more negative than the measured ones.", "threshold_shift_of_all_cells_V": {"mean": -0.321, "standard_error": 0.068, "cells": 128, "mean_from_the_stack_with_no_layer": -0.056}, "r2SCAN": {"vacuum_step_hafnia_less_silica_eV": -1.398, "slab_gap_eV": 4.095, "highest_filled_state_shares": {"Si": 0.04, "O": 0.94, "Hf": 0.0, "Y": 0.0, "Dy": 0.02}, "lowest_empty_state_shares": {"Si": 0.0, "O": 0.4, "Hf": 0.6, "Y": 0.0, "Dy": 0.0}, "threshold_shift_V": -0.468, "largest_force_left_eV_per_angstrom": 0.073, "dopants": {"Dy": {"effective_coordination_number": 5.57, "oxygen_bond_angstrom": 2.302, "share_of_its_oxygens_on_Si": 0.6, "share_of_its_oxygens_on_Hf": 0.48}, "Y": {"effective_coordination_number": 5.69, "oxygen_bond_angstrom": 2.274, "share_of_its_oxygens_on_Si": 0.42, "share_of_its_oxygens_on_Hf": 0.75}}, "Si_O_Si_bridges": 39, "oxygens_on_one_Si": 18, "O_O_bonds": 0}, "structure_from_the_learned_potentials": {"cell_angstrom": [10.5, 10.5, 29.0], "elements": "Si O O O O Si O Si O O O O O O O O Si O O O O Si Si O Si Si Si Si O O O O O O O O O Si O O O Si Si O O O Si O Si Si Si Si O O Si O O O O O O O Si Si O O Si Si O Si O O O O O O O Hf O O O O O O Hf Hf Hf Hf Hf Hf Hf O O Hf Hf Hf Hf Hf Hf Hf Hf Hf Hf O O O O O Hf O O O Hf O O Hf O O O O O O O O O O O O O Hf O O Hf O O O O O Hf O O O O O O Y O O O O O O Dy Dy O Dy Dy Y O Dy O O O Dy", "tags": "00000110011001011111111110001000100000011011111001110100100101001111111022111212111212111222212111111221221221112122111222122212221122221112211211111111111111111111", "positions_angstrom": [[9.438, 1.567, 7.32], [3.667, 6.087, 7.479], [10.252, 8.343, 5.699], [7.912, 2.169, 7.473], [0.241, 3.894, 8.601], [4.002, 7.945, 12.29], [3.03, 9.242, 12.209], [0.986, 3.529, 7.228], [6.335, 0.138, 7.234], [7.111, 5.492, 12.042], [6.592, 0.036, 10.768], [3.45, 8.221, 9.003], [4.907, 9.695, 5.342], [1.114, 2.141, 10.709], [9.073, 8.654, 8.199], [2.52, 4.043, 11.866], [1.986, 5.622, 11.855], [5.69, 2.627, 11.546], [4.158, 7.568, 13.847], [2.702, 7.195, 15.953], [1.502, 6.027, 13.352], [6.842, 8.979, 11.161], [7.781, 3.758, 16.396], [1.034, 5.686, 10.545], [10.252, 5.02, 9.735], [6.342, 1.71, 7.59], [2.511, 9.424, 8.412], [1.383, 8.343, 5.903], [4.302, 8.602, 17.824], [2.467, 2.821, 7.35], [5.47, 8.047, 7.283], [5.261, 2.635, 6.773], [8.04, 3.112, 12.948], [9.355, 0.16, 6.539], [1.267, 4.969, 6.554], [10.402, 2.577, 6.464], [9.43, 6.233, 8.939], [3.481, 10.419, 5.754], [10.253, 1.352, 8.714], [1.685, 10.264, 9.541], [5.199, 6.292, 9.448], [2.72, 5.62, 6.233], [3.576, 0.293, 12.373], [9.324, 4.436, 10.958], [5.822, 1.902, 9.107], [8.852, 8.111, 15.634], [1.652, 2.656, 12.142], [7.583, 8.795, 5.954], [6.082, 9.27, 6.419], [5.591, 1.325, 10.586], [0.718, 10.435, 16.36], [8.934, 7.69, 9.451], [2.229, 6.995, 5.469], [9.984, 0.172, 11.118], [9.071, 9.065, 6.61], [2.196, 9.582, 5.184], [0.507, 2.971, 13.242], [1.453, 8.596, 7.509], [3.56, 4.339, 5.566], [7.426, 8.022, 9.986], [3.37, 10.364, 7.395], [9.942, 8.096, 10.659], [4.518, 7.212, 8.292], [3.714, 2.834, 6.253], [9.118, 3.128, 15.657], [4.126, 0.68, 10.885], [9.67, 9.198, 11.813], [8.427, 4.606, 12.371], [2.455, 1.401, 12.761], [0.52, 0.809, 10.005], [7.998, 5.384, 16.493], [3.457, 1.497, 5.323], [0.455, 9.723, 21.789], [3.959, 1.949, 21.998], [7.436, 3.146, 17.935], [9.25, 3.324, 20.22], [5.143, 0.66, 16.424], [7.458, 0.477, 23.378], [1.817, 9.684, 15.419], [7.454, 9.722, 21.791], [1.326, 1.392, 16.682], [5.486, 8.267, 11.711], [2.202, 3.518, 20.145], [5.706, 6.883, 23.809], [7.512, 4.258, 19.69], [3.957, 0.475, 23.377], [3.859, 5.728, 14.823], [7.272, 9.481, 19.459], [1.934, 5.877, 17.279], [2.206, 8.314, 22.274], [9.207, 3.067, 22.294], [9.205, 4.441, 23.763], [2.208, 1.627, 23.813], [7.736, 9.883, 15.898], [5.707, 8.313, 22.274], [0.621, 9.832, 19.603], [1.842, 2.137, 18.441], [5.773, 1.669, 17.908], [5.436, 6.946, 17.96], [4.15, 4.25, 19.645], [3.953, 9.515, 19.617], [7.456, 5.733, 23.388], [3.956, 5.734, 23.388], [5.678, 8.343, 20.138], [9.206, 6.882, 23.809], [5.705, 9.688, 23.741], [0.367, 9.37, 17.605], [2.204, 4.441, 23.762], [5.708, 3.065, 22.294], [7.239, 7.958, 18.081], [8.896, 5.651, 19.274], [0.929, 4.01, 17.965], [0.456, 5.733, 23.387], [2.432, 4.586, 15.702], [3.954, 4.473, 21.809], [0.457, 0.477, 23.377], [5.587, 0.351, 19.426], [7.536, 0.164, 17.78], [9.791, 0.131, 15.582], [0.455, 4.475, 21.807], [5.706, 4.442, 23.762], [7.457, 4.475, 21.808], [2.651, 0.359, 19.024], [0.457, 1.952, 21.998], [9.209, 9.686, 23.742], [2.205, 6.883, 23.807], [0.308, 1.22, 19.333], [3.957, 7.197, 21.992], [0.455, 7.196, 21.99], [9.207, 8.312, 22.274], [0.777, 6.481, 18.851], [5.787, 3.122, 20.179], [2.208, 3.066, 22.294], [9.207, 1.625, 23.816], [7.456, 7.196, 21.991], [7.458, 1.951, 21.999], [3.363, 6.556, 11.595], [6.406, 3.289, 15.698], [0.202, 4.724, 19.711], [5.709, 1.626, 23.816], [2.208, 9.688, 23.742], [5.921, 5.508, 19.303], [9.228, 8.88, 19.899], [3.952, 9.722, 21.789], [5.359, 6.166, 16.098], [9.36, 7.19, 17.754], [6.284, 8.644, 15.345], [7.441, 0.758, 14.478], [9.126, 5.458, 13.612], [3.996, 2.772, 18.255], [0.21, 6.266, 16.174], [0.028, 9.082, 13.117], [5.932, 2.329, 13.831], [7.356, 6.708, 14.815], [8.071, 9.073, 12.248], [0.753, 7.87, 14.707], [5.242, 4.949, 11.212], [9.334, 1.58, 13.948], [4.8, 4.608, 13.491], [4.162, 9.374, 15.564], [3.607, 5.805, 18.456], [2.201, 8.588, 20.184], [4.629, 0.358, 13.589], [0.254, 4.479, 14.895]]}, "structure_after_r2SCAN": {"cell_angstrom": [10.5, 10.5, 29.0], "elements": "Si O O O O Si O Si O O O O O O O O Si O O O O Si Si O Si Si Si Si O O O O O O O O O Si O O O Si Si O O O Si O Si Si Si Si O O Si O O O O O O O Si Si O O Si Si O Si O O O O O O O Hf O O O O O O Hf Hf Hf Hf Hf Hf Hf O O Hf Hf Hf Hf Hf Hf Hf Hf Hf Hf O O O O O Hf O O O Hf O O Hf O O O O O O O O O O O O O Hf O O Hf O O O O O Hf O O O O O O Y O O O O O O Dy Dy O Dy Dy Y O Dy O O O Dy", "tags": "00000110011001011111111110001000100000011011111001110100100101001111111022111212111212111222212111111221221221112122111222122212221122221112211211111111111111111111", "positions_angstrom": [[9.438, 1.567, 7.32], [3.667, 6.087, 7.479], [10.252, 8.343, 5.699], [7.912, 2.169, 7.473], [0.241, 3.894, 8.601], [4.149, 7.96, 12.077], [3.118, 9.223, 12.109], [0.986, 3.529, 7.228], [6.335, 0.138, 7.234], [7.308, 5.604, 12.116], [6.842, 0.09, 10.641], [3.45, 8.221, 9.003], [4.907, 9.695, 5.342], [1.286, 2.172, 10.597], [9.073, 8.654, 8.199], [2.804, 4.078, 11.618], [2.185, 5.63, 11.689], [5.838, 2.561, 11.543], [4.486, 7.559, 13.593], [3.179, 7.334, 15.724], [1.764, 6.028, 13.199], [6.99, 9.03, 11.075], [8.248, 3.774, 16.145], [1.12, 5.692, 10.468], [10.31, 5.044, 9.695], [6.342, 1.71, 7.59], [2.511, 9.424, 8.412], [1.383, 8.343, 5.903], [4.843, 8.725, 17.494], [2.467, 2.821, 7.35], [5.47, 8.047, 7.283], [5.261, 2.635, 6.773], [8.191, 3.169, 12.865], [9.355, 0.16, 6.539], [1.267, 4.969, 6.554], [10.402, 2.577, 6.464], [9.43, 6.233, 8.939], [3.481, 10.419, 5.754], [10.253, 1.352, 8.714], [1.702, 10.262, 9.542], [5.267, 6.29, 9.4], [2.72, 5.62, 6.233], [3.751, 0.248, 12.225], [9.393, 4.421, 10.88], [5.867, 1.978, 9.092], [9.346, 8.148, 15.343], [1.942, 2.71, 11.971], [7.583, 8.795, 5.954], [6.082, 9.27, 6.419], [5.747, 1.308, 10.536], [1.176, 10.59, 15.971], [9.008, 7.693, 9.436], [2.229, 6.995, 5.469], [10.07, 0.281, 11.156], [9.071, 9.065, 6.61], [2.196, 9.582, 5.184], [0.833, 3.094, 13.07], [1.453, 8.596, 7.509], [3.56, 4.339, 5.566], [7.515, 7.967, 9.981], [3.37, 10.364, 7.395], [10.072, 8.18, 10.554], [4.518, 7.212, 8.292], [3.714, 2.834, 6.253], [9.523, 3.107, 15.378], [4.305, 0.581, 10.728], [9.797, 9.236, 11.742], [8.616, 4.649, 12.326], [2.726, 1.448, 12.6], [0.584, 0.856, 9.978], [8.445, 5.386, 16.165], [3.457, 1.497, 5.323], [1.03, 9.867, 21.419], [4.534, 2.093, 21.627], [8.033, 3.19, 17.691], [9.805, 3.451, 19.872], [5.515, 0.824, 15.987], [8.033, 0.621, 23.008], [2.266, 9.798, 15.055], [8.029, 9.866, 21.421], [1.763, 1.559, 16.291], [5.562, 8.421, 11.473], [2.759, 3.646, 19.759], [6.281, 7.028, 23.439], [8.066, 4.386, 19.342], [4.532, 0.619, 23.007], [4.319, 5.779, 14.632], [7.797, 9.666, 19.087], [2.44, 6.036, 17.04], [2.781, 8.458, 21.904], [9.782, 3.211, 21.923], [9.78, 4.585, 23.393], [2.783, 1.771, 23.443], [8.222, 9.885, 15.568], [6.282, 8.458, 21.903], [1.198, 9.996, 19.229], [2.395, 2.285, 18.029], [6.281, 1.819, 17.433], [5.986, 7.081, 17.643], [4.711, 4.38, 19.288], [4.509, 9.696, 19.242], [8.031, 5.877, 23.018], [4.531, 5.878, 23.018], [6.237, 8.5, 19.768], [9.781, 7.026, 23.439], [6.28, 9.832, 23.37], [0.859, 9.535, 17.242], [2.779, 4.585, 23.392], [6.282, 3.209, 21.924], [7.778, 8.137, 17.717], [9.435, 5.786, 18.935], [1.394, 4.141, 17.612], [1.031, 5.877, 23.017], [2.894, 4.69, 15.515], [4.529, 4.617, 21.438], [1.032, 0.621, 23.007], [6.118, 0.516, 19.028], [8.005, 0.301, 17.369], [10.235, 0.24, 15.219], [1.03, 4.619, 21.437], [6.281, 4.586, 23.392], [8.032, 4.619, 21.437], [3.197, 0.474, 18.531], [1.032, 2.096, 21.628], [9.784, 9.83, 23.372], [2.78, 7.027, 23.437], [0.913, 1.389, 19.004], [4.532, 7.341, 21.622], [1.03, 7.34, 21.62], [9.782, 8.456, 21.904], [1.326, 6.629, 18.623], [6.334, 3.271, 19.836], [2.783, 3.21, 21.924], [9.782, 1.77, 23.445], [8.031, 7.34, 21.621], [8.033, 2.095, 21.629], [3.526, 6.577, 11.408], [6.812, 3.195, 15.629], [0.733, 4.845, 19.376], [6.284, 1.77, 23.446], [2.782, 9.832, 23.372], [6.483, 5.638, 18.952], [9.782, 9.039, 19.502], [4.527, 9.866, 21.419], [5.872, 6.225, 15.814], [9.904, 7.395, 17.519], [6.726, 8.684, 15.063], [7.812, 0.736, 14.163], [9.477, 5.448, 13.47], [4.537, 2.925, 17.876], [0.689, 6.389, 15.976], [0.233, 9.071, 12.968], [6.162, 2.18, 13.794], [7.818, 6.756, 14.518], [8.207, 9.061, 12.186], [1.187, 7.932, 14.468], [5.476, 4.898, 11.154], [9.646, 1.663, 13.595], [5.059, 4.538, 13.33], [4.584, 9.395, 15.281], [4.162, 5.96, 18.149], [2.772, 8.76, 19.822], [4.88, 0.263, 13.364], [0.65, 4.52, 14.81]]}, "notes_on_the_results": {"known_limit": "Where our DFT code holds a lanthanide's 4f shell in the core, it uses pslibrary's PAW files with an added f projector. That projector was set by agreement with VASP, so a repeat in VASP isn't wholly independent. "}, "run_times": ["melt and quench of 2 cells with the learned potential PET-MAD, 64 runs (164 atoms): 2,912 to 4,964 s each on 4 vCPUs (AMD EPYC, Intel Xeon).", "r²SCAN relaxation in our DFT code, 128 runs (164 atoms): 131 to 1,145 s each on 16 vCPUs (AMD EPYC, Intel Xeon).", "HSE06 single point in our DFT code, 4 runs (164 atoms): 548 to 1,209 s each on 16 vCPUs (AMD EPYC, Intel Xeon)."]}